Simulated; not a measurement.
{"case": "Se in place of As at the interface of Al(001) on GaAs(001), ending in As", "method": "The results below are calculated by density functional theory, and not measured. Each follows the name of its functional. The learned potential PET-MAD relaxed 54 starting structures. From its lowest and displacements of the best, r²SCAN in our DFT code (PAW, 500 eV, Gaussian smearing of 0.1 eV) relaxed 12 to 0.02 eV/Å on a shifted 3×3 k-mesh, and gave the listed sites' values on 5×5. The slab has a dipole correction. Its two ends are held, at the distance that PET-MAD's relaxation or else the clean cell gave, unless r²SCAN's stress across it was over 0.3 GPa and so reset that. HSE06, also in our DFT code, ran on the whole cell at r²SCAN's structures. Its value is its difference from r²SCAN on 3×3, added to r²SCAN's. Taking that on 2×2 instead moves the energies and shifts that are given by up to 0.03 eV. For 3 of HSE06's sites our DFT code warned that a state with a gap or unpaired electrons might lie lower, which wasn't pursued. Band edges are the bulk crystal's in the same functional, placed in the cell by the potential at its atoms. For the lower density, only each region's lowest site, and any undistorted rival of a distorted one, were relaxed again by r²SCAN in a wider cell, with spin where they had it and values on 3×3. The meshes leave a change of under about 0.03 eV between the densities unresolved. A site has spin only where a moment is given. Nothing has spin–orbit coupling.", "check_against_measurements": "Too few measurements were found to check this method on compounds: r²SCAN missed 5 measured shifts of the barrier, all but one by hydrogen at an unknown density, by 0.06 eV (root mean square), against 0.14 eV for guessing no change. At contacts on Si and Ge the same method failed its checks of both segregation energies and shifts. No measurement tested a segregation or partition energy at a contact on a compound, which site is lowest, the barriers themselves, or any value in HSE06 or at the lower density.", "numerical_checks": "In 24 cases at contacts, r²SCAN single points in VASP came within 0.08 eV of our DFT code's for one segregation energy each and any shift, and a finer k-mesh moved those by up to 0.04 eV. A longer search found no lower site for that energy but for a form of Se in Si that only a dense sheet can take. A slab thinner by a fifth moved four dopants' energies at one contact by up to 0.07 eV from the semiconductor's interior and 0.13 eV from the metal's.", "limits": "This is one ordered interface at 0 K, with one dopant atom in each cell. It has no steps, dislocations, vacancies, clusters or second phases, which can dominate a real sample, and nothing tests whether so much of the dopant would dissolve.", "interface": "Calculated figures here are r²SCAN's, unless another method is named. Al (fcc, space group Fm-3m, with a = 3.99 Å before straining) is laid with its (001) face on GaAs(001), and its [1 0 0] direction along the semiconductor's [1 1 0]. The semiconductor has r²SCAN's own lattice, and the contact is strained to fit it, by +0.4% both along that direction and across it. This orientation was picked because it fits a small cell, and needn't be the one in which a real film grows. The GaAs ends in a plane of 4 As. The next plane has 4 Al, and the one over it 8 Al. The bonds from the semiconductor to the contact, up to 1.2 times the sum of the covalent radii, are 8 As–Al of 2.50 Å. The slab has 29 Å of the semiconductor under 16 Å of the contact. The contact's far face is held on the strained crystal's sites, and is bare. Hydrogen closes 6 of the 8 bonds of the semiconductor's far face, and lone pairs fill the rest. The learned potential PET-MAD searched over where the contact begins and how the two lie, with single atoms of Al added or removed, and r²SCAN relaxed 10 of its lowest structures. The lowest of those was taken. Short anneals with that potential then found no lower arrangement of the same atoms. The search may have missed a lower structure, and kept only abrupt ones, so any mixing or further reaction of the two crystals is left out. The structure wasn't compared with a measured one.", "definitions": "The segregation energy is that of the cell with Se on the lowest site found at the interface, less that with it on the lowest found in one side's interior, both in place of As. It is negative where the dopant prefers the interface, which reaches from about 3.8 Å under the boundary to 3.7 Å over it. The boundary is the height at which GaAs, below, meets Al. The energies in sites count from that lowest site at the interface. Every cell is neutral and has one dopant, so in an interior too the dopants form a sheet. Its carriers can pass to the other side, 1 to 2 nm away, so that reference isn't a bulk crystal's at a set Fermi level. The shift is the doped cell's barrier for electrons less the clean cell's, from the electrostatic potential at the deep atoms of each side, so that it includes any band bending in the first 1 to 2 nm. The barrier for holes changes by as much the other way. A barrier lies between the Fermi level and a band edge of bulk GaAs, and is negative where the Fermi level is in that band. It wasn't tried in place of Ga or Al or as an interstitial, where it may lie lower.", "warnings": ["Inside GaAs the dopant trades some charge with Al, which lowers that reference by an amount that depends on its depth and density.", "Some of these results are doubtful; see the notes after them."], "dopant_density_in_1e14_per_cm2": 1.56, "segregation_energy_eV": {"from the interior of GaAs": {"r2SCAN": -0.95, "HSE06": -1.01}}, "electron_barrier_shift_eV": {"r2SCAN": -0.31, "HSE06": -0.36}, "lowest_site_at_the_interface": {"relaxed_in": "r2SCAN", "place": "the first atomic layer of GaAs", "sort": "in place of As", "height_over_the_boundary_A": -0.8, "neighbours": "2 Ga at 2.54 Å and 2 Al at 2.64 Å", "replaces_atom": 75}, "barriers_eV": {"r2SCAN": {"clean": {"for electrons": 0.47, "for holes": 0.49}, "doped": {"for electrons": 0.16, "for holes": 0.8}}, "HSE06": {"clean": {"for electrons": 0.69, "for holes": 0.66}, "doped": {"for electrons": 0.33, "for holes": 1.02}}}, "at_a_lower_density_in_r2SCAN": {"dopant_density_in_1e14_per_cm2": 0.78, "segregation_energy_eV": {"from the interior of GaAs": null}, "electron_barrier_shift_eV": null, "neighbours_at_the_interface": "2 Ga at 2.55 Å and 2 Al at 2.60 Å"}, "sites": [{"relaxed_in": "r2SCAN", "place": "the interior of GaAs", "sort": "in place of As", "height_over_the_boundary_A": -14.9, "neighbours": "4 Ga at 2.56 Å", "replaces_atom": 38, "counts_as_the_interface": false, "energy_eV": {"r2SCAN": 0.95, "HSE06": 1.01}, "raises_the_upper_ends_levels_against_the_lowers_by_eV": {"r2SCAN": 1.06}}, {"relaxed_in": "r2SCAN", "place": "the seventh atomic layer of GaAs", "sort": "in place of As", "height_over_the_boundary_A": -9.3, "neighbours": "4 Ga at 2.55 to 2.58 Å", "replaces_atom": 42, "counts_as_the_interface": false, "energy_eV": {"r2SCAN": 0.76}, "raises_the_upper_ends_levels_against_the_lowers_by_eV": {"r2SCAN": 1.0}}, {"relaxed_in": "r2SCAN", "place": "the third atomic layer of GaAs", "sort": "in place of As", "height_over_the_boundary_A": -3.6, "neighbours": "4 Ga at 2.53 to 2.60 Å", "replaces_atom": 73, "counts_as_the_interface": true, "energy_eV": {"r2SCAN": 0.33, "HSE06": 0.32}, "electron_barrier_shift_eV": {"r2SCAN": -0.7, "HSE06": -0.8}}, {"relaxed_in": "r2SCAN", "place": "the first atomic layer of GaAs", "sort": "in place of As", "height_over_the_boundary_A": -0.8, "neighbours": "2 Ga at 2.54 Å and 2 Al at 2.64 Å", "replaces_atom": 75, "counts_as_the_interface": true, "energy_eV": {"r2SCAN": 0.0, "HSE06": 0.0}, "electron_barrier_shift_eV": {"r2SCAN": -0.31, "HSE06": -0.36}}], "change_in_an_electrons_potential_energy": {"about": "In r²SCAN, with the dopant on that lowest site: the median over the other atoms in slices of 4 Å, against the deep atoms of GaAs.", "height_over_the_boundary_A": [-29, -26, -22, -18, -14, -10, -6, -2, 2, 6, 10, 14, 17], "eV": [0.0, 0.0, 0.0, 0.0, 0.0, 0.0, -0.01, -0.02, 0.3, 0.31, 0.31, 0.31, 0.31]}, "why_null": ["For the lower density's energy from GaAs and the lower density's shift: the wider cell rearranged away from the dopant."], "structures": {"about": "Cartesian positions in Å, both relaxed in r²SCAN. The doped one has the lowest site at the interface, and began from PET-MAD's relaxed structure. Atoms count from 1.", "cell": [[8.0141, 0.0, 0.0], [0.0, 8.0141, 0.0], [0.0, 0.0, 59.9355]], "boundary_z": 36.67, "held_atoms": [1, 2, 8, 9, 15, 16, 22, 23, 29, 30, 31, 32, 33, 34, 122, 123, 127, 128, 132, 133, 137, 138, 142, 143, 147, 148, 152, 153, 157, 158], "clean": ["As 3.995 6.069 7.632", "Ga 6.172 2.026 9.239", "As 5.999 4.025 10.653", "Ga 8.002 7.999 12.073", "As 8.002 2.008 13.477", "Ga 2.000 6.017 14.912", "As 1.991 0.006 16.332", "As 3.995 1.874 8.020", "Ga 5.825 6.033 9.238", "As 5.998 0.018 10.654", "Ga 8.002 4.032 12.074", "As 8.002 6.016 13.508", "Ga 1.982 2.010 14.912", "As 1.991 4.013 16.332", "As 8.002 5.881 8.020", "Ga 1.818 2.026 9.239", "As 1.991 4.025 10.653", "Ga 3.995 0.025 12.075", "As 3.995 2.009 13.508", "Ga 5.989 6.017 14.912", "As 5.998 0.006 16.332", "As 8.002 2.061 7.632", "Ga 2.165 6.033 9.238", "As 1.992 0.018 10.654", "Ga 3.995 3.992 12.073", "As 3.995 6.015 13.478", "Ga 6.007 2.010 14.912", "As 5.998 4.013 16.332", "H 3.995 4.561 7.507", "H 3.995 0.508 7.383", "H 3.995 2.656 6.738", "H 8.002 6.661 6.736", "H 8.002 4.514 7.386", "H 8.002 0.553 7.507", "Ga 3.995 4.011 17.752", "As 3.994 6.016 19.169", "Ga 5.999 2.009 20.591", "As 5.998 4.013 22.011", "Ga 8.001 0.006 23.431", "As 8.001 2.009 24.850", "Ga 1.991 6.016 26.270", "As 1.990 0.006 27.690", "Ga 3.994 4.013 29.109", "Ga 3.995 0.008 17.752", "As 3.994 2.010 19.173", "Ga 5.997 6.017 20.591", "As 5.998 0.006 22.011", "Ga 8.001 4.013 23.431", "As 8.001 6.016 24.851", "Ga 1.990 2.009 26.270", "As 1.990 4.013 27.690", "Ga 3.994 0.006 29.109", "Ga 8.002 4.015 17.752", "As 8.001 6.017 19.173", "Ga 1.990 2.009 20.591", "As 1.991 4.013 22.011", "Ga 3.994 0.006 23.431", "As 3.994 2.009 24.851", "Ga 5.997 6.016 26.270", "As 5.997 0.006 27.690", "Ga 8.001 4.013 29.109", "Ga 8.002 0.004 17.751", "As 8.001 2.009 19.169", "Ga 1.992 6.017 20.591", "As 1.991 0.006 22.011", "Ga 3.994 4.013 23.431", "As 3.994 6.016 24.850", "Ga 5.998 2.009 26.270", "As 5.997 4.013 27.690", "Ga 8.001 0.006 29.109", "As 3.994 6.016 30.529", "Ga 5.997 2.009 31.949", "As 5.997 4.013 33.367", "Ga 8.000 0.005 34.785", "As 8.000 2.009 36.229", "Al 8.000 2.008 39.719", "Al 5.996 2.008 41.688", "Al 3.992 2.008 43.613", "Al 3.993 6.015 39.719", "Al 3.992 0.005 41.652", "Al 1.989 0.005 43.620", "Al 1.989 2.009 37.740", "As 3.994 2.009 30.529", "Ga 5.997 6.016 31.949", "As 5.997 0.006 33.367", "Ga 8.000 4.012 34.785", "As 8.000 6.016 36.229", "Al 5.996 0.005 39.626", "Al 5.996 6.015 41.688", "Al 3.992 6.015 43.613", "Al 5.996 4.012 39.626", "Al 3.992 4.012 41.652", "Al 1.989 4.012 43.620", "Al 1.989 6.016 37.740", "As 8.001 6.016 30.529", "Ga 1.990 2.009 31.949", "As 1.990 4.013 33.367", "Ga 3.993 0.005 34.785", "As 3.993 2.009 36.229", "Al 3.993 2.008 39.719", "Al 1.989 2.008 41.688", "Al 7.999 2.008 43.613", "Al 1.989 0.005 39.626", "Al 7.999 0.005 41.652", "Al 5.996 0.005 43.620", "Al 5.997 2.009 37.740", "As 8.001 2.009 30.529", "Ga 1.990 6.016 31.949", "As 1.990 0.006 33.367", "Ga 3.993 4.012 34.785", "As 3.993 6.016 36.229", "Al 1.989 4.012 39.626", "Al 1.989 6.015 41.688", "Al 7.999 6.015 43.613", "Al 8.000 6.015 39.719", "Al 7.999 4.012 41.652", "Al 5.996 4.012 43.620", "Al 5.996 6.016 37.740", "Al 5.996 2.008 45.585", "Al 3.992 2.008 47.532", "Al 1.988 2.008 49.483", "Al 7.998 2.008 51.447", "Al 6.001 2.008 53.435", "Al 3.992 0.005 45.579", "Al 1.988 0.005 47.539", "Al 7.999 0.005 49.479", "Al 5.995 0.004 51.447", "Al 3.997 0.004 53.435", "Al 5.996 6.015 45.585", "Al 3.992 6.015 47.532", "Al 1.988 6.015 49.483", "Al 7.998 6.015 51.447", "Al 6.001 6.015 53.435", "Al 3.992 4.012 45.579", "Al 1.988 4.012 47.539", "Al 7.999 4.012 49.479", "Al 5.995 4.011 51.447", "Al 3.997 4.011 53.435", "Al 1.988 2.008 45.585", "Al 7.999 2.008 47.532", "Al 5.995 2.008 49.483", "Al 3.991 2.008 51.447", "Al 1.994 2.008 53.435", "Al 7.999 0.005 45.579", "Al 5.995 0.005 47.539", "Al 3.991 0.005 49.479", "Al 1.988 0.004 51.447", "Al 8.004 0.004 53.435", "Al 1.988 6.015 45.585", "Al 7.999 6.015 47.532", "Al 5.995 6.015 49.483", "Al 3.991 6.015 51.447", "Al 1.994 6.015 53.435", "Al 7.999 4.012 45.579", "Al 5.995 4.012 47.539", "Al 3.991 4.012 49.479", "Al 1.988 4.011 51.447", "Al 8.004 4.011 53.435"], "doped": ["As 3.995 6.069 7.627", "Ga 6.172 2.026 9.233", "As 5.999 4.025 10.646", "Ga 8.002 7.999 12.063", "As 8.002 2.008 13.466", "Ga 2.000 6.017 14.898", "As 1.992 0.006 16.316", "As 3.995 1.874 8.015", "Ga 5.825 6.033 9.233", "As 5.999 0.018 10.646", "Ga 8.002 4.032 12.065", "As 8.002 6.016 13.497", "Ga 1.983 2.010 14.898", "As 1.991 4.013 16.316", "As 8.002 5.881 8.015", "Ga 1.818 2.026 9.233", "As 1.992 4.025 10.646", "Ga 3.995 0.025 12.065", "As 3.995 2.009 13.497", "Ga 5.990 6.017 14.898", "As 5.998 0.006 16.316", "As 8.002 2.061 7.627", "Ga 2.165 6.033 9.233", "As 1.992 0.018 10.646", "Ga 3.995 3.992 12.063", "As 3.995 6.015 13.466", "Ga 6.008 2.010 14.898", "As 5.999 4.013 16.316", "H 3.995 4.561 7.502", "H 3.995 0.508 7.378", "H 3.995 2.656 6.732", "H 8.002 6.661 6.731", "H 8.002 4.514 7.380", "H 8.002 0.553 7.501", "Ga 3.995 4.011 17.733", "As 3.995 6.016 19.149", "Ga 5.999 2.009 20.569", "As 5.998 4.013 21.987", "Ga 8.002 0.005 23.404", "As 8.001 2.009 24.822", "Ga 1.992 6.016 26.239", "As 1.991 0.005 27.657", "Ga 3.995 4.011 29.075", "Ga 3.995 0.008 17.734", "As 3.995 2.010 19.153", "Ga 5.997 6.016 20.569", "As 5.998 0.006 21.987", "Ga 8.002 4.013 23.404", "As 8.002 6.016 24.822", "Ga 1.991 2.009 26.240", "As 1.991 4.013 27.657", "Ga 3.995 0.006 29.075", "Ga 8.002 4.015 17.734", "As 8.002 6.017 19.153", "Ga 1.990 2.009 20.569", "As 1.991 4.013 21.987", "Ga 3.995 0.006 23.404", "As 3.995 2.009 24.823", "Ga 5.998 6.016 26.239", "As 5.998 0.005 27.658", "Ga 8.002 4.015 29.076", "Ga 8.002 0.003 17.733", "As 8.002 2.009 19.149", "Ga 1.992 6.016 20.569", "As 1.991 0.006 21.987", "Ga 3.995 4.012 23.404", "As 3.995 6.016 24.821", "Ga 5.999 2.009 26.241", "As 5.999 4.013 27.658", "Ga 8.002 0.003 29.076", "As 3.994 6.015 30.492", "Ga 6.001 2.009 31.908", "As 5.978 4.008 33.328", "Ga 8.002 -0.089 34.689", "Se 8.000 2.007 36.125", "Al 7.999 2.008 39.695", "Al 5.998 2.008 41.680", "Al 3.992 2.009 43.614", "Al 3.992 6.016 39.733", "Al 3.992 0.000 41.663", "Al 1.988 0.006 43.617", "Al 2.027 2.010 37.798", "As 3.994 2.009 30.493", "Ga 5.995 6.016 31.914", "As 5.977 0.010 33.328", "Ga 8.002 4.104 34.691", "As 8.000 6.016 36.237", "Al 5.992 -0.001 39.612", "Al 5.998 6.016 41.685", "Al 3.992 6.016 43.618", "Al 5.992 4.019 39.613", "Al 3.992 4.017 41.663", "Al 1.988 4.012 43.616", "Al 2.007 6.015 37.758", "As 8.001 6.016 30.497", "Ga 1.987 2.009 31.908", "As 2.012 4.008 33.329", "Ga 3.995 -0.001 34.792", "As 3.993 2.009 36.212", "Al 3.992 2.009 39.763", "Al 1.986 2.008 41.680", "Al 7.999 2.009 43.603", "Al 1.992 -0.001 39.611", "Al 7.999 0.007 41.633", "Al 5.996 0.006 43.617", "Al 5.957 2.009 37.800", "As 8.001 2.009 30.489", "Ga 1.994 6.016 31.914", "As 2.014 0.010 33.328", "Ga 3.995 4.017 34.790", "As 3.993 6.015 36.216", "Al 1.992 4.018 39.613", "Al 1.985 6.016 41.685", "Al 7.999 6.016 43.604", "Al 7.999 6.016 39.714", "Al 7.999 4.010 41.632", "Al 5.996 4.012 43.617", "Al 5.979 6.015 37.758", "Al 5.993 2.009 45.586", "Al 3.992 2.008 47.534", "Al 1.988 2.008 49.480", "Al 7.998 2.008 51.447", "Al 6.001 2.008 53.436", "Al 3.992 0.007 45.582", "Al 1.989 0.006 47.538", "Al 7.998 0.006 49.480", "Al 5.995 0.005 51.447", "Al 3.997 0.005 53.436", "Al 5.996 6.016 45.587", "Al 3.992 6.015 47.532", "Al 1.988 6.016 49.481", "Al 7.998 6.015 51.447", "Al 6.001 6.015 53.436", "Al 3.992 4.010 45.582", "Al 1.989 4.011 47.539", "Al 7.998 4.011 49.480", "Al 5.995 4.012 51.447", "Al 3.997 4.012 53.436", "Al 1.991 2.009 45.586", "Al 7.999 2.008 47.530", "Al 5.995 2.008 49.480", "Al 3.991 2.008 51.447", "Al 1.994 2.008 53.436", "Al 7.999 0.004 45.574", "Al 5.994 0.006 47.538", "Al 3.991 0.005 49.482", "Al 1.988 0.005 51.447", "Al 8.004 0.005 53.436", "Al 1.987 6.015 45.587", "Al 7.999 6.015 47.531", "Al 5.994 6.015 49.481", "Al 3.991 6.015 51.447", "Al 1.994 6.015 53.436", "Al 7.999 4.013 45.574", "Al 5.994 4.011 47.539", "Al 3.991 4.011 49.481", "Al 1.988 4.012 51.447", "Al 8.004 4.012 53.436"]}, "notes_on_the_results": {"warnings": ["On some of the other sites r²SCAN's Fermi level reaches a band edge, which limits their shifts.", "In r²SCAN a site about halfway to the interior of GaAs differs from the like site there by −0.20 eV, so that reference depends on its depth or its neighbours."]}, "run_times": ["r²SCAN relaxation in our DFT code, 14 runs (158 atoms): 263 to 618 s each on 16 vCPUs (AMD EPYC).", "search of the dopant's sites with the learned potential PET-MAD (158 atoms): 147 s on 16 vCPUs (AMD EPYC).", "r²SCAN single point in our DFT code, 16 runs (158 atoms): 74 to 649 s each on 16 vCPUs (AMD EPYC).", "HSE06 single point in our DFT code, 4 runs (158 atoms): 253 to 672 s each on 60 vCPUs (AMD EPYC, Intel Xeon).", "HSE06 single point in our DFT code, 4 runs (158 atoms): 121 to 167 s each on 32 vCPUs (AMD EPYC).", "r²SCAN relaxation in our DFT code, 6 runs (316 atoms): 408 to 867 s each on 32 vCPUs (AMD EPYC).", "r²SCAN single point in our DFT code, 3 runs (316 atoms): 181 to 415 s each on 32 vCPUs (AMD EPYC).", "r²SCAN band edges of a bulk crystal in our DFT code, 2 runs (2 atoms): 5 to 7 s each on 16 vCPUs (AMD EPYC).", "HSE06 band edges of a bulk crystal in our DFT code (2 atoms): 8 s on 16 vCPUs (AMD EPYC)."]}